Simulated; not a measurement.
{"series": "Core levels of the products of the adsorption of the dimethylaminosilanes on Ir(111), with a quarter layer of O in fcc hollows (2×2)", "what_changes": "the number of amino groups", "about": "These values are gathered from the members' own records, and the series may have further members that aren't given here. A pair of members is compared in the methods that have both. The methods disagree on it if two put it in opposite orders, each by more than any stated margin, and it's otherwise too close to tell if one is within that margin. Signs are counted likewise. A percentage is null where the mean size is within the margin. Agreement between methods doesn't show that they're right.", "quantities": [{"quantity": "Si 2p3/2 binding energy from the Fermi level, in eV", "methods_and_checks": ["Plane-wave PAW DFT in VASP 6.6.1, as the difference of total energies with and without a core hole, corrected on a surface for the hole's periodic images. Each functional takes the same structure, which r²SCAN+rVV10 in our DFT code relaxed, mostly from a learned potential's proposal. Each element's binding energies are tied to one measured line, so the functionals' agreement on their size shows little, and it's their changes between members that test them. The runs have a frozen core, and on our test molecules r²SCAN's 2p shifts of Al, Si, P and S were on average 6 to 7% larger than all-electron PySCF's, by up to 0.6 eV, and some metals' were off by as large a share or more. A small shift whose initial- and final-state parts nearly cancel can be off by a larger one. A member with unlike atoms of an element gives the sort that its note names. Unless the quantity names an element, that atom can be of another element from one member to the next, as the one that binds comes first. Outside metals each face has its own zero, its vacuum level, so a change of binding energy between faces includes that of their potentials, and spectra wouldn't show it as it stands. Members can differ in their site and coverage, and their own records have the known errors."], "members": [{"member": "SiH4", "note": "2p3/2 of Si in SiH2, bonded to 2 H, and to O and Ir of the surface; its sort is unchecked against measurements", "r²SCAN": 100.03, "RPBE": 100.07, "PBEsol": 100.04}, {"member": "SiH3(NMe2)", "note": "2p3/2 of Si in C2H7NSi, bonded to H and N, and to O and Ir of the surface; its sort is unchecked against measurements", "r²SCAN": 100.25, "RPBE": 100.29, "PBEsol": 100.26}, {"member": "SiH2(NMe2)2", "note": "2p3/2 of Si in C4H12N2Si, bonded to 2 N, and to O and Ir of the surface; its sort is unchecked against measurements", "r²SCAN": 100.8, "RPBE": 100.82, "PBEsol": 100.79}, {"member": "SiH(NMe2)3", "note": "2p3/2 of Si in C6H19N3Si, bonded to 3 N, and to O of the surface; its own record has a doubt; its sort is unchecked against measurements. With a hole in every cell the work function is under 2 eV, so the species probably draws too many electrons.", "r²SCAN": 101.96, "RPBE": 101.94, "PBEsol": 101.84}], "agreement": {"margin": 0.1, "all methods": {"on_each_member's_sign": {"agree": 4, "disagree": 0}, "on_each_pair's_order": {"agree": 6, "disagree": 0}}, "RPBE against r²SCAN": {"on_each_member's_sign": {"agree": 4, "disagree": 0}, "on_each_pair's_order": {"agree": 6, "disagree": 0}, "mean_difference": 0.02, "mean_absolute_difference_as_percent_of_the_mean_size": 0.0, "mean_absolute_difference_in_changes_between_members_as_percent_of_their_mean_size": 3.2}, "PBEsol against r²SCAN": {"on_each_member's_sign": {"agree": 4, "disagree": 0}, "on_each_pair's_order": {"agree": 6, "disagree": 0}, "mean_difference": -0.0275, "mean_absolute_difference_as_percent_of_the_mean_size": 0.0, "mean_absolute_difference_in_changes_between_members_as_percent_of_their_mean_size": 6.5}}}, {"quantity": "shift of the named atom's line from the free molecule's, in eV", "methods_and_checks": ["Plane-wave PAW DFT in VASP 6.6.1, as the difference of total energies with and without a core hole, corrected on a surface for the hole's periodic images. Each functional takes the same structure, which r²SCAN+rVV10 in our DFT code relaxed, mostly from a learned potential's proposal. Each element's binding energies are tied to one measured line, so the functionals' agreement on their size shows little, and it's their changes between members that test them. The runs have a frozen core, and on our test molecules r²SCAN's 2p shifts of Al, Si, P and S were on average 6 to 7% larger than all-electron PySCF's, by up to 0.6 eV, and some metals' were off by as large a share or more. A small shift whose initial- and final-state parts nearly cancel can be off by a larger one. A member with unlike atoms of an element gives the sort that its note names. Unless the quantity names an element, that atom can be of another element from one member to the next, as the one that binds comes first. Outside metals each face has its own zero, its vacuum level, so a change of binding energy between faces includes that of their potentials, and spectra wouldn't show it as it stands. Members can differ in their site and coverage, and their own records have the known errors."], "members": [{"member": "SiH4", "note": "2p3/2 of Si in SiH2, bonded to 2 H, and to O and Ir of the surface; counted from free SiH4's Si bonded to 4 H; its sort is unchecked against measurements", "r²SCAN": -1.36, "RPBE": -1.56, "PBEsol": -1.33}, {"member": "SiH3(NMe2)", "note": "2p3/2 of Si in C2H7NSi, bonded to H and N, and to O and Ir of the surface; counted from free SiH3(NMe2)'s Si bonded to 3 H and N; its sort is unchecked against measurements", "r²SCAN": -0.75, "RPBE": -0.9, "PBEsol": -0.69}, {"member": "SiH2(NMe2)2", "note": "2p3/2 of Si in C4H12N2Si, bonded to 2 N, and to O and Ir of the surface; counted from free SiH2(NMe2)2's Si bonded to 2 H and 2 N; its sort is unchecked against measurements", "r²SCAN": 0.17, "RPBE": 0.03, "PBEsol": 0.25}, {"member": "SiH(NMe2)3", "note": "2p3/2 of Si in C6H19N3Si, bonded to 3 N, and to O of the surface; counted from free SiH(NMe2)3's Si bonded to H and 3 N; its own record has a doubt; its sort is unchecked against measurements. With a hole in every cell the work function is under 2 eV, so the species probably draws too many electrons.", "r²SCAN": 1.51, "RPBE": 1.34, "PBEsol": 1.49}], "agreement": {"margin": 0.1, "all methods": {"on_each_member's_sign": {"agree": 3, "disagree": 0, "too_close_to_tell": 1}, "on_each_pair's_order": {"agree": 6, "disagree": 0}}, "RPBE against r²SCAN": {"on_each_member's_sign": {"agree": 3, "disagree": 0, "too_close_to_tell": 1}, "on_each_pair's_order": {"agree": 6, "disagree": 0}, "mean_difference": -0.165, "mean_absolute_difference_as_percent_of_the_mean_size": 17.4, "mean_absolute_difference_in_changes_between_members_as_percent_of_their_mean_size": 2.1}, "PBEsol against r²SCAN": {"on_each_member's_sign": {"agree": 4, "disagree": 0}, "on_each_pair's_order": {"agree": 6, "disagree": 0}, "mean_difference": 0.0375, "mean_absolute_difference_as_percent_of_the_mean_size": 5.0, "mean_absolute_difference_in_changes_between_members_as_percent_of_their_mean_size": 3.5}}}, {"quantity": "shift from the substrate's own line, of a surface atom that the species has changed, in eV", "methods_and_checks": ["Plane-wave PAW DFT in VASP 6.6.1, as the difference of total energies with and without a core hole, corrected on a surface for the hole's periodic images. Each functional takes the same structure, which r²SCAN+rVV10 in our DFT code relaxed, mostly from a learned potential's proposal. Each element's binding energies are tied to one measured line, so the functionals' agreement on their size shows little, and it's their changes between members that test them. The runs have a frozen core, and on our test molecules r²SCAN's 2p shifts of Al, Si, P and S were on average 6 to 7% larger than all-electron PySCF's, by up to 0.6 eV, and some metals' were off by as large a share or more. A small shift whose initial- and final-state parts nearly cancel can be off by a larger one. A member with unlike atoms of an element gives the sort that its note names. Unless the quantity names an element, that atom can be of another element from one member to the next, as the one that binds comes first. Outside metals each face has its own zero, its vacuum level, so a change of binding energy between faces includes that of their potentials, and spectra wouldn't show it as it stands. Members can differ in their site and coverage, and their own records have the known errors."], "members": [{"member": "SiH4", "note": "4f7/2 of surface Ir bonded to H and 9 Ir, and to Si of the species; its sort is unchecked against measurements", "r²SCAN": -0.09, "RPBE": -0.1, "PBEsol": -0.14}, {"member": "SiH3(NMe2)", "note": "4f7/2 of surface Ir bonded to 9 Ir, and to N of the species; its sort is unchecked against measurements", "r²SCAN": -0.04, "RPBE": -0.05, "PBEsol": -0.05}, {"member": "SiH2(NMe2)2", "note": "4f7/2 of surface Ir bonded to 9 Ir, and to N of the species; its sort is unchecked against measurements", "r²SCAN": -0.06, "RPBE": -0.07, "PBEsol": -0.07}, {"member": "SiH(NMe2)3", "note": "4f7/2 of surface Ir bonded to 9 Ir, and to N of the species; its sort is unchecked against measurements", "r²SCAN": -0.16, "RPBE": -0.17, "PBEsol": -0.16}], "agreement": {"margin": 0.1, "all methods": {"on_each_member's_sign": {"agree": 1, "disagree": 0, "too_close_to_tell": 3}, "on_each_pair's_order": {"agree": 1, "disagree": 0, "too_close_to_tell": 5}}, "RPBE against r²SCAN": {"on_each_member's_sign": {"agree": 1, "disagree": 0, "too_close_to_tell": 3}, "on_each_pair's_order": {"agree": 1, "disagree": 0, "too_close_to_tell": 5}, "mean_difference": -0.01, "mean_absolute_difference_as_percent_of_the_mean_size": null, "mean_absolute_difference_in_changes_between_members_as_percent_of_their_mean_size": null}, "PBEsol against r²SCAN": {"on_each_member's_sign": {"agree": 1, "disagree": 0, "too_close_to_tell": 3}, "on_each_pair's_order": {"agree": 1, "disagree": 0, "too_close_to_tell": 5}, "mean_difference": -0.0175, "mean_absolute_difference_as_percent_of_the_mean_size": null, "mean_absolute_difference_in_changes_between_members_as_percent_of_their_mean_size": null}}}, {"quantity": "N 1s binding energy from the Fermi level, in eV", "methods_and_checks": ["Plane-wave PAW DFT in VASP 6.6.1, as the difference of total energies with and without a core hole, corrected on a surface for the hole's periodic images. Each functional takes the same structure, which r²SCAN+rVV10 in our DFT code relaxed, mostly from a learned potential's proposal. Each element's binding energies are tied to one measured line, so the functionals' agreement on their size shows little, and it's their changes between members that test them. The runs have a frozen core, and on our test molecules r²SCAN's 2p shifts of Al, Si, P and S were on average 6 to 7% larger than all-electron PySCF's, by up to 0.6 eV, and some metals' were off by as large a share or more. A small shift whose initial- and final-state parts nearly cancel can be off by a larger one. A member with unlike atoms of an element gives the sort that its note names. Unless the quantity names an element, that atom can be of another element from one member to the next, as the one that binds comes first. Outside metals each face has its own zero, its vacuum level, so a change of binding energy between faces includes that of their potentials, and spectra wouldn't show it as it stands. Members can differ in their site and coverage, and their own records have the known errors."], "members": [{"member": "SiH3(NMe2)", "note": "1s of N in C2H7NSi, bonded to 2 C and Si, and to Ir of the surface; its sort is unchecked against measurements", "r²SCAN": 398.61, "RPBE": 398.69, "PBEsol": 398.81}, {"member": "SiH2(NMe2)2", "note": "1s of N in C4H12N2Si, bonded to 2 C and Si, and to Ir of the surface; its sort is unchecked against measurements", "r²SCAN": 398.8, "RPBE": 398.89, "PBEsol": 399.01}, {"member": "SiH(NMe2)3", "note": "1s of N in C6H19N3Si, bonded to 2 C and Si, and to Ir of the surface; its sort is unchecked against measurements", "r²SCAN": 399.35, "RPBE": 399.41, "PBEsol": 399.49}], "agreement": {"margin": 0.1, "all methods": {"on_each_member's_sign": {"agree": 3, "disagree": 0}, "on_each_pair's_order": {"agree": 3, "disagree": 0}}, "RPBE against r²SCAN": {"on_each_member's_sign": {"agree": 3, "disagree": 0}, "on_each_pair's_order": {"agree": 3, "disagree": 0}, "mean_difference": 0.0767, "mean_absolute_difference_as_percent_of_the_mean_size": 0.0, "mean_absolute_difference_in_changes_between_members_as_percent_of_their_mean_size": 4.1}, "PBEsol against r²SCAN": {"on_each_member's_sign": {"agree": 3, "disagree": 0}, "on_each_pair's_order": {"agree": 3, "disagree": 0}, "mean_difference": 0.183, "mean_absolute_difference_as_percent_of_the_mean_size": 0.0, "mean_absolute_difference_in_changes_between_members_as_percent_of_their_mean_size": 9.5}}}, {"quantity": "C 1s binding energy from the Fermi level, in eV", "methods_and_checks": ["Plane-wave PAW DFT in VASP 6.6.1, as the difference of total energies with and without a core hole, corrected on a surface for the hole's periodic images. Each functional takes the same structure, which r²SCAN+rVV10 in our DFT code relaxed, mostly from a learned potential's proposal. Each element's binding energies are tied to one measured line, so the functionals' agreement on their size shows little, and it's their changes between members that test them. The runs have a frozen core, and on our test molecules r²SCAN's 2p shifts of Al, Si, P and S were on average 6 to 7% larger than all-electron PySCF's, by up to 0.6 eV, and some metals' were off by as large a share or more. A small shift whose initial- and final-state parts nearly cancel can be off by a larger one. A member with unlike atoms of an element gives the sort that its note names. Unless the quantity names an element, that atom can be of another element from one member to the next, as the one that binds comes first. Outside metals each face has its own zero, its vacuum level, so a change of binding energy between faces includes that of their potentials, and spectra wouldn't show it as it stands. Members can differ in their site and coverage, and their own records have the known errors."], "members": [{"member": "SiH3(NMe2)", "note": "1s of C in C2H7NSi, bonded to 3 H and N; its sort is unchecked against measurements", "r²SCAN": 284.88, "RPBE": 284.93, "PBEsol": 284.85}, {"member": "SiH2(NMe2)2", "note": "1s of C in C4H12N2Si, bonded to 3 H and N; its own record has a doubt; its sort is unchecked against measurements. With a hole in every cell the work function is under 2 eV, so the species probably draws too many electrons.", "r²SCAN": 285.81, "RPBE": 285.94, "PBEsol": 285.82}, {"member": "SiH(NMe2)3", "note": "1s of C in C6H19N3Si, bonded to 3 H and N; its sort is unchecked against measurements", "r²SCAN": 285.61, "RPBE": 285.62, "PBEsol": 285.53}], "agreement": {"margin": 0.1, "all methods": {"on_each_member's_sign": {"agree": 3, "disagree": 0}, "on_each_pair's_order": {"agree": 3, "disagree": 0}}, "RPBE against r²SCAN": {"on_each_member's_sign": {"agree": 3, "disagree": 0}, "on_each_pair's_order": {"agree": 3, "disagree": 0}, "mean_difference": 0.0633, "mean_absolute_difference_as_percent_of_the_mean_size": 0.0, "mean_absolute_difference_in_changes_between_members_as_percent_of_their_mean_size": 12.9}, "PBEsol against r²SCAN": {"on_each_member's_sign": {"agree": 3, "disagree": 0}, "on_each_pair's_order": {"agree": 3, "disagree": 0}, "mean_difference": -0.0333, "mean_absolute_difference_as_percent_of_the_mean_size": 0.0, "mean_absolute_difference_in_changes_between_members_as_percent_of_their_mean_size": 9.7}}}]}